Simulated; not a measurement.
{"formula": "YHfSi", "space_group": "P4/nmm", "property": "optical response and colour of a metal", "method": {"name": "r²SCAN", "program": "dft", "known_error": "In our tests on 21 metals, its reflectance near 633 nm missed the measured one by 4 percentage points in the median, but by 19 to 28 in copper, TiN and AuAl₂, and in an earlier test by 38 in VN."}, "notes": ["The spectrum is that of independent particles, without local fields or spin–orbit coupling. The free electrons' damping isn't calculated, but taken as 0.1 eV. The transitions between bands are smeared by 0.1 eV, and their lifetimes, which would smooth peaks and dips, are left out.", "A reflectance is a flat surface's at normal incidence, and the colour is that of its mirror reflection in daylight. They and ε are means over polarisations. The film is free-standing and has that mean ε, and the sunlight is AM1.5G. The sphere is far smaller than the wavelength, and a value for a range is a mean over photon energy. The dip is the lowest clear local minimum from 390 to 750 nm, and its place is only rough.", "These are the figures of the magnetic order that is given, and can change much with that order. The plasma energy and colour can be far off if the moments are false.", "The lowest plasmon is taken as the first energy at which ε₁ rises through zero with an ε₂ under 2, or under 5 if that zero is sharp. The strongest peak of energy loss can lie far higher. Over 8 eV ε₁ often grazes zero, so the plasmon can be many eV wide, and another zero could have counted. Its energy hasn't been tested against measurement."], "caution": "The crystal's structure or ground state is in some doubt; see the notes after the results.", "values": {"unscreened_plasma_energy_of_free_electrons_eV": 2.93, "least_unscreened_plasma_energy_over_polarisations_eV": 1.82, "polarisation_of_plasmon_and_onset": "across c", "lowest_plasmon_eV": 15.39, "interband_onset_eV": null, "reflectance_percent": {"450 nm": 48, "550 nm": 47, "633 nm": 45, "650 nm": 44}, "permittivity_at_633_nm": {"ε1": 8.0, "ε2": 16}, "dip_in_reflectance": {"wavelength_nm": 720, "reflectance_percent": 41}, "interband_ε2": {"0.5 eV": 37, "0.75 eV": 34, "1 eV": 26, "1.25 eV": 15, "1.5 eV": 15, "2 eV": 16, "3 eV": 12, "5 eV": 6.4}, "colour_CIELAB": {"L*": 74, "a*": 0, "b*": -1, "C*": 1}, "sunlight_absorbed_by_an_opaque_piece_percent": 51, "daylight_through_a_10_nm_film_percent": 27, "width_of_hyperbolic_range_eV": 0.0, "absorption_of_a_small_sphere_in_water_um2_per_um3": {"400 to 700 nm": 15, "700 to 1350 nm": 7.5}, "mean_interband_ε2_from_800_to_2500_nm": 25}, "structure": {"origin_choice": 2, "cell": {"a": 4.165, "c": 7.763}, "sites": [["Y", "2c", 0.25, 0.25, 0.3485], ["Hf", "2a", 0.75, 0.25, 0], ["Si", "2c", 0.25, 0.25, 0.7496]], "relaxed_in": "r²SCAN", "starting_structure": "a calculated one from the Alexandria database"}, "ground_state": {"method": "r²SCAN", "program": "dft", "energy_above_hull_meV_per_atom": 67, "magnetic_order": "ferrimagnetic", "kind_of_order_is_decided_in_this_method": false}, "notes_on_the_results": {"notes": ["The free electrons' plasma energy is 2.93 eV (3.3 across c and 1.8 along c). The plasmon is given for light polarised across c, where the crystal conducts best. That polarisation's ε₁ first rises through zero at 1.17 eV, but with an ε₂ of 15 that is too damped to count as a plasmon. The lowest zero that is sharp, or has little loss, is the plasmon at 15.39 eV.", "Up to 8 eV, the mean ε₂ of the transitions between bands has local peaks of 17 at 2.2 eV, 9.4 at 5.9 eV and 8.7 at 7.3 eV. For light polarised across c, the ε₂ of the transitions between bands is already over 1 at 0.3 eV, the lowest energy that is looked at, so no onset is given. A clear window, in which it stays under 1 just above the plasmon, is looked for only where the plasmon lies under 5 eV.", "At 633 nm, depending on the polarisation, it reflects 42% across c and 50% along c, a contrast of 8 points.", "Between 0.5 and 5 eV, a small sphere of it in water absorbs with its most prominent peak at 4.60 eV, where its cross-section for each volume is 54 μm² per μm³ and ε is 0.52 + 5.0i for the polarisation that absorbs most. The sphere's plasmon needs ε₁ near −3.5 and a small ε₂.", "From 5.77 eV to 6.39 eV, ε₁ is negative for one polarisation and positive for another, and that is the widest of several such stretches. But to count as hyperbolic it has to be larger in size than ε₂ in both, and no such range is 0.05 eV wide. Within that stretch it comes nearest at 6.09 eV, where ε is −2.5 + 8.5i across c and 3.0 + 9.8i along c.", "The remaining notes are on the crystal's structure and ground state.", "The magnetic order is undecided, since the lowest states are too close to rank with confidence. DFT often gives a metal weak moments that the real one lacks, so this one's may not be real."]}, "run_times": {"this_property": ["r²SCAN single point with independent-particle optics (6 atoms, 648 k-points, 324-point k-mesh for the optics, 102 bands, k·p interpolation between the k-points, spin-polarised): 83 s on 4 vCPUs (AMD EPYC)."]}}